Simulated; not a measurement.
{"material": "amorphous Ta₇₃Al₂₇ oxide", "family": "optical oxide films and glasses", "design": {"base": "Ta", "second": "Al", "second_percent": 27, "third": null, "third_percent": 0, "fourth": null, "fourth_percent": 0}, "nominal_atomic_percent": {"Al": 8.36, "O": 69.04, "Ta": 22.6}, "method": "One cell of this glass, which learned potentials quenched from the melt and DFT then relaxed. One cell's values scatter about the glass's. Springs kept the hot anions from pairing. So fast a quench leaves more disorder than a real glass has, and the composition may really crystallise or unmix. VASP then calculated the cells in r²SCAN+rVV10 at one k-point, without spin. A cell counts as relaxed if no force is over 0.15 eV/Å. A learned potential proposes how the ions follow a strain or a field, and directions in which it slides are pinned. That can leave one cell's modulus a fifth too high. The moduli are Voigt's averages, an upper bound. Neighbours are counted within 1.32 times the cation's usual distance to its three nearest anions, and their means are over the cations. The mean bond length averages each kind of bond's median. The formation energy is from the elements' crystals and molecules, whose runs had their own cutoff and k-meshes, with no correction. The electrons' responses are plain r²SCAN's. The spectrum is of independent electrons on a finer mesh, with the empty bands raised by HSE06's shift. Tauc's line is fitted where α is 30,000 to 200,000 per cm, and no gap is given where it ends well below the cells' lowest transitions. The index is at 633 nm, from ε∞ in a finite field, with that spectrum's dispersion.", "check_against_measurements": {"summary": "Against measurements on dense films and bulk glasses of oxides and oxynitrides, this method's mean error, and its root-mean-square error in a change, were: density 1% low and 5% (45 cases); Young's modulus 18% low and 21% (29 cases); index 1% high and 3% (34 cases); dielectric constant κ 3% low and 37% (76 cases); Tauc gap 13% low and 23% (31 cases, and 1 with no value). Over amorphous materials of all sorts, they were 1% high and 2% for 50 bond lengths, and 1% high and 13% for 53 coordination numbers. No formation energy or thermal conductivity was compared.", "properties": {"density": {"bar": "met", "least_change_taken_as_resolved": "12%"}, "Young's modulus": {"bar": "missed, with an error in a change of 21% (23% among films), against a bar of 11% and 64% for predicting no change", "least_change_taken_as_resolved": "26%"}, "refractive index": {"bar": "missed, with an error in a change of 4.1% among films, against a bar of 3.5% and 19% for predicting no change", "least_change_taken_as_resolved": "7%"}, "dielectric constant κ": {"bar": "missed, with an error in a change of 37% (45% among films), against a bar of 15% and 90% for predicting no change", "least_change_taken_as_resolved": "57%"}, "Tauc gap": {"bar": "missed, with an error in a change of 23%, against a bar of 9% and 39% for predicting no change", "least_change_taken_as_resolved": "26%"}, "mean bond length": {"bar": "missed, with an error in a change of 2.7% among films, against a bar of 2% and 22% for predicting no change", "least_change_taken_as_resolved": "4%"}, "mean coordination number": {"bar": "missed, with an error in a change of 13% (15% among films), against a bar of 10% and 69% for predicting no change", "least_change_taken_as_resolved": "17%"}}}, "atoms_in_the_cell": {"Al": 8, "O": 67, "Ta": 22}, "density_g_per_cm3": 6.613, "youngs_modulus_gpa": 90.542, "mean_coordination": 5.3, "mean_bond_length_angstrom": 1.911, "formation_energy_ev_per_atom": -3.039, "bulk_modulus_gpa": 64.237, "shear_modulus_gpa": 35.785, "failures": [], "structure_from_the_learned_potential": {"cubic_cell_side_angstrom": 11.074, "positions_angstrom": {"Al": [[3.724, 2.62, 4.183], [5.087, 5.297, 7.148], [5.363, 6.355, 1.256], [8.99, 3.604, 2.43], [0.021, 7.09, 7.328], [4.325, 5.626, 4.347], [8.606, 10.198, 10.053], [7.257, 5.679, 3.204]], "O": [[0.102, 6.753, 3.84], [1.952, 9.198, 9.812], [7.442, 3.84, 3.291], [7.437, 6.73, 4.639], [5.434, 8.829, 4.007], [8.945, 8.787, 3.317], [9.938, 7.942, 6.344], [3.816, 2.275, 8.096], [1.717, 0.508, 8.735], [6.832, 0.817, 7.465], [10.063, 2.451, 8.9], [6.465, 2.019, 1.434], [8.799, 3.82, 7.196], [9.404, 4.89, 10.186], [7.935, 2.019, 5.316], [9.036, 1.89, 3.013], [5.758, 9.99, 1.605], [7.681, 9.269, 5.636], [3.625, 5.094, 8.126], [5.482, 5.771, 3.017], [1.515, 7.577, 6.528], [3.365, 0.154, 3.156], [5.048, 6.448, 5.8], [0.387, 0.885, 3.755], [0.311, 1.393, 11.006], [5.967, 3.84, 6.705], [4.182, 10.953, 7.193], [7.348, 11.013, 3.221], [2.274, 7.0, 10.881], [4.721, 9.207, 9.446], [2.703, 9.105, 3.957], [2.719, 1.523, 5.19], [8.235, 0.785, 10.452], [5.541, 0.636, 9.858], [0.626, 4.117, 0.741], [9.074, 3.049, 0.743], [0.793, 4.143, 9.194], [3.091, 2.92, 2.545], [10.677, 2.77, 5.755], [6.791, 5.254, 0.485], [10.549, 6.757, 0.794], [6.201, 6.219, 8.183], [1.866, 5.527, 2.256], [5.314, 1.856, 4.127], [0.216, 9.459, 0.428], [6.99, 2.955, 9.15], [7.293, 9.602, 9.059], [1.68, 10.657, 6.215], [10.556, 4.013, 3.189], [10.919, 7.461, 9.024], [8.476, 9.56, 0.612], [7.01, 7.437, 1.81], [1.534, 2.772, 7.315], [3.179, 9.954, 0.878], [10.985, 5.394, 7.037], [2.904, 3.193, 10.55], [0.352, 9.387, 4.403], [8.858, 5.528, 2.147], [5.827, 8.678, 7.297], [10.179, 10.382, 9.284], [7.935, 7.374, 10.046], [4.102, 7.814, 1.633], [3.885, 4.117, 4.984], [5.191, 7.203, 10.632], [2.904, 6.603, 4.246], [9.7, 11.012, 5.623], [4.136, 5.099, 0.882]], "Ta": [[2.683, 4.085, 1.196], [9.52, 9.198, 5.078], [3.558, 8.498, 10.832], [10.741, 3.637, 7.494], [9.869, 1.541, 4.68], [7.52, 9.283, 2.128], [1.546, 7.699, 4.699], [0.666, 10.834, 10.131], [6.297, 8.0, 5.426], [8.422, 5.994, 0.19], [1.827, 10.916, 4.357], [7.315, 2.728, 7.14], [6.94, 1.775, 3.329], [4.181, 9.592, 2.551], [2.631, 1.034, 7.14], [6.779, 1.815, 10.618], [0.032, 5.577, 2.368], [6.282, 7.772, 9.142], [2.666, 3.645, 8.745], [10.508, 3.157, 10.619], [5.71, 10.624, 8.219], [0.587, 7.802, 10.656]]}}, "structure_relaxed_by_dft": {"cubic_cell_side_angstrom": 10.978, "positions_angstrom": {"Al": [[3.762, 2.75, 4.4], [4.828, 5.165, 6.855], [5.243, 6.224, 1.191], [8.747, 3.509, 2.275], [0.302, 7.118, 7.298], [4.169, 5.712, 4.263], [8.496, 10.044, 9.994], [7.115, 5.585, 3.163]], "O": [[0.065, 6.697, 3.846], [1.881, 9.048, 9.748], [7.269, 3.768, 3.221], [7.369, 6.56, 4.624], [5.62, 8.745, 3.876], [8.9, 8.684, 3.267], [10.448, 8.054, 6.06], [3.818, 2.214, 8.091], [1.71, 0.444, 8.765], [6.79, 0.859, 7.305], [9.97, 2.396, 8.727], [6.347, 1.915, 1.518], [8.801, 3.948, 7.072], [9.32, 4.866, 10.026], [8.012, 2.109, 5.193], [8.879, 1.791, 2.792], [5.701, 9.854, 1.494], [7.881, 8.986, 5.774], [3.543, 5.003, 8.084], [5.334, 5.661, 2.964], [1.861, 7.516, 6.561], [3.419, 0.205, 3.076], [4.905, 6.545, 5.67], [0.543, 1.074, 3.551], [0.14, 1.344, 10.959], [5.975, 3.827, 6.631], [4.126, 10.801, 7.162], [7.223, 10.821, 3.277], [2.206, 6.859, 10.817], [4.645, 9.146, 9.37], [2.86, 9.081, 4.1], [2.747, 1.557, 5.221], [8.212, 0.716, 10.447], [5.614, 0.768, 9.793], [0.463, 3.925, 0.849], [8.691, 3.016, 0.549], [0.751, 4.09, 9.208], [3.093, 3.066, 2.794], [10.749, 2.837, 5.693], [6.653, 5.103, 0.422], [10.386, 6.635, 0.843], [5.968, 6.175, 7.95], [1.709, 5.454, 2.22], [5.292, 1.919, 4.317], [0.198, 9.332, 0.513], [7.08, 2.941, 9.036], [7.187, 9.523, 8.969], [1.581, 10.599, 6.125], [10.259, 3.831, 3.27], [10.796, 7.399, 8.943], [8.359, 9.342, 0.61], [6.94, 7.233, 1.789], [1.544, 2.707, 7.361], [3.077, 9.821, 0.918], [0.116, 5.438, 6.964], [2.773, 2.987, 10.596], [0.479, 9.418, 4.052], [8.721, 5.388, 2.091], [5.766, 8.678, 7.182], [10.062, 10.204, 9.205], [7.771, 7.246, 9.876], [4.066, 7.704, 1.63], [3.894, 4.285, 5.237], [5.055, 7.062, 10.481], [2.711, 6.58, 4.079], [9.716, 0.114, 5.265], [3.974, 5.008, 0.848]], "Ta": [[2.565, 3.976, 1.284], [9.553, 9.254, 4.932], [3.485, 8.382, 10.728], [10.699, 3.695, 7.398], [9.933, 1.801, 4.398], [7.39, 9.121, 2.139], [1.506, 7.761, 4.755], [0.596, 10.699, 10.12], [6.316, 7.91, 5.405], [8.274, 5.913, 0.137], [1.886, 10.923, 4.256], [7.346, 2.774, 7.083], [6.863, 1.699, 3.41], [4.156, 9.486, 2.53], [2.589, 0.943, 7.147], [6.906, 1.93, 10.647], [10.858, 5.483, 2.463], [6.118, 7.681, 8.962], [2.664, 3.54, 8.781], [10.34, 3.104, 10.455], [5.697, 10.648, 8.216], [0.531, 7.67, 10.613]]}}, "run_times": ["melt and quench on the learned potential PET-MAD-S 1.6 (with VASP's single points, to correct its pressure), 6 runs (97 to 103 atoms): 4,974 to 9,202 s each on 4 vCPUs (AMD EPYC).", "r²SCAN+rVV10 relaxation in VASP, 6 runs (97 to 103 atoms): 317 to 1,463 s each on 16 vCPUs (AMD EPYC, Intel Xeon).", "r²SCAN response to a field in VASP, 4 runs (97 to 103 atoms): 1,115 to 1,754 s each on 16 vCPUs (AMD EPYC, Intel Xeon).", "r²SCAN+rVV10 force constants in VASP, 4 runs (97 to 103 atoms): 601 to 847 s each on 16 vCPUs (AMD EPYC, Intel Xeon).", "r²SCAN+rVV10 elastic constants in VASP, 6 runs (97 to 103 atoms): 662 to 1,397 s each on 16 vCPUs (AMD EPYC, Intel Xeon).", "HSE06 levels in VASP, 4 runs (97 to 103 atoms): 165 to 269 s each on 16 vCPUs (AMD EPYC, Intel Xeon).", "r²SCAN optical spectrum in VASP, 4 runs (97 to 103 atoms): 478 to 1,072 s each on 16 vCPUs (AMD EPYC, Intel Xeon)."]}